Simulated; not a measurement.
{"compound": "Os2(C5Me5)2H4", "formula": "C20H34Os2", "g_per_mol": 655.0, "ligands_with_charges_guessed_from_their_bond_lengths": {"C5Me5": "Cc1c(C)c(C)[c-](C)c1C, bound by 5 C", "H": "[H-], bound by 1 H to 2 metal atoms"}, "crystal": "The start is a measured structure (at 198 K, Gross and Girolami, 2007, doi:10.1021/om060920b; COD 4072664). As it's used here, it's in P2/c and is made of molecules, with 2 C20H34Os2 in a primitive cell.", "method": "Plane-wave PAW DFT in VASP 6.6.1, at 520 eV, without spin–orbit coupling. rev-vdW-DF2 relaxed the crystal, with its cell and in its starting symmetry unless a mode at Γ proved clearly unstable, and the free molecule. r²SCAN-D4, r²SCAN+rVV10 and, in all but the dearest crystals, PBE0-D4 are single points on those structures. The compound is taken to stay this crystal and to evaporate whole: melting, other crystal forms, the loss of a ligand and decomposition weren't calculated, so a value doesn't show that it can be sublimed. Each molecule is in a cube that keeps it over 9 Å from its images, with a dipole correction. The crystal's k-mesh is 2×2×2 for its energies, in a primitive cell of 8.5×10.1×12.2 Å, and repeats over at least 10.5 Å for its relaxation. PBE0's exact exchange is cut off at 7 Å in both phases. No other size of molecule was tried in the vapour. Every method shares rev-vdW-DF2's harmonic vibrations. The crystal has no thermal expansion or disorder, which overstates the entropy of sublimation and the pressure. The gas is ideal, with one conformer and any mirror image. Above its melting point the real pressure is the liquid's, which is lower. The vibrations come from finite differences, of 0.007 Å in the gas and 0.007 Å in the crystal, in a cell of 224 atoms at one k-point, with Phonopy and no dipole–dipole correction. Imaginary modes count as real, and none as under 8 cm⁻¹. By our own approximation, each group that can turn has a weak further spring, so that its entropy tends to a free rotor's and doesn't grow without limit.", "known_errors": ["In a check against measurements, rev-vdW-DF2 met our marks for enthalpies and temperatures, but missed our mark for changes between like compounds. They're mostly halides, carbonyls, cyclopentadienyls and β-diketonates, with no amide or alkoxide. Some vibrations, single points and gases' shapes were redone after its first scores.", "On 69 measured crystals the enthalpy's mean error was 13% in rev-vdW-DF2, 13% in r²SCAN-D4, 19% in r²SCAN+rVV10 and 11% in PBE0-D4, with biases of +8%, +3%, +17% and +3%. Part of that is the measurements', as two of one compound differ by 13% on average, in the 39 that have several. In rev-vdW-DF2 the change between 92 like pairs was off by 14 kJ/mol (81% of its mean size), with the right sign in 40 of the 53 changes of 10 kJ/mol or more.", "On 29, the kelvins at which a measured pressure is reached were off by 8%, 12%, 8% and 12%, in that order of methods, and the pressures by a mean 1.0, 1.6, 1.0 and 1.7 powers of ten. For the 16 metal-organics, hypothetical packings included, log10 of the calculated pressure over the measured one averaged +1.2, +1.9, +0.1 and +2.4, and 9 M(acac)3's entropies of sublimation were 12 to 20% too high, which r²SCAN+rVV10's high enthalpies offset.", "Hypothetical packings were off by 24% in 25 enthalpies and 15% in 6 temperatures, in rev-vdW-DF2. The worst temperature, ZrBr4's, was off by -44%.", "A second DFT program, our DFT code, repeated 44 early crystals' static energies on the same structures. It differed by a mean 1.5% in r²SCAN+rVV10, but was always lower in rev-vdW-DF2: by 4 to 7% for compounds with carbon, and by up to 18% for halides.", "In small crystals, 680 eV (six tested) or finer grids (five) moved the static energies by 0.6% at most. Another 3 Å on the least vacuum and the mesh's least repeat (eleven) moved them by up to 0.3%, or 2% in SbI3. A larger cell for the vibrations moved six crystals' entropies by up to 1.6%, and their lowest optical modes by up to 7%, but in 39 whose first cell had forces of over 0.04 eV/Å it moved the entropy by up to 6%, and in 17 of those a low mode by 10 to 58%. ", "For a random 30 early molecules of over 35 atoms, a longer search of the gas's shapes, from another seed, gained at most 0.6 kJ/mol (0.3% of the static energy). "], "spin": {"net_unpaired_electrons": "0", "about": "No other spin of the crystal's own molecule was calculated. The monomer's spin was chosen separately."}, "sublimation": [{"change": "Os2(C5Me5)2H4, crystal → Os2(C5Me5)2H4, gas", "static_energy_kJ_per_mol": {"rev-vdW-DF2": 137.8, "r²SCAN-D4": 122.9, "r²SCAN+rVV10": 142.5, "PBE0-D4": 132.3, "range": "19.6 kJ/mol, 15% of their mean size"}, "enthalpy_at_298_K_kJ_per_mol": {"rev-vdW-DF2": 137.9, "r²SCAN-D4": 123.1, "r²SCAN+rVV10": 142.6, "PBE0-D4": 132.4, "range": "19.5 kJ/mol, 15% of their mean size"}, "entropy_at_298_K_and_1_bar_J_per_mol_K": 252, "zero_point_change_kJ_per_mol": 0.8}, {"change": "1/2 Os2(C5Me5)2H4, crystal → OsC10H17 (the monomer), gas", "static_energy_kJ_per_mol": {"rev-vdW-DF2": 324.8, "r²SCAN-D4": 314.5, "r²SCAN+rVV10": 326.6, "PBE0-D4": 322.8, "range": "12.1 kJ/mol, 4% of their mean size"}, "enthalpy_at_298_K_kJ_per_mol": {"rev-vdW-DF2": 318.2, "r²SCAN-D4": 307.8, "r²SCAN+rVV10": 320.0, "PBE0-D4": 316.2, "range": "12.2 kJ/mol, 4% of their mean size"}, "entropy_at_298_K_and_1_bar_J_per_mol_K": 227, "zero_point_change_kJ_per_mol": -7.3}], "vapour_pressure_over_the_crystal": {"°C": [25, 125, 175, 225], "log10_Pa": {"rev-vdW-DF2": [0.0], "r²SCAN-D4": [-3.4, 3.7, 5.1], "r²SCAN+rVV10": [-6.8, -0.6, 1.5, 3.1], "PBE0-D4": [-5.1, 0.7, 2.7, 4.2]}, "K_at_which_it_is_133_Pa_(1_Torr)": {"rev-vdW-DF2": 451, "r²SCAN-D4": 402, "r²SCAN+rVV10": 467, "PBE0-D4": 433, "range": "65 K, 15% of their mean size"}, "share_of_the_molecules_there": {"Os2(C5Me5)2H4": {"rev-vdW-DF2": 1.0, "r²SCAN-D4": 1.0, "r²SCAN+rVV10": 1.0, "PBE0-D4": 1.0}, "OsC10H17 (the monomer)": {"rev-vdW-DF2": 7.7e-23, "r²SCAN-D4": 5.3e-26, "r²SCAN+rVV10": 8e-22, "PBE0-D4": 3.7e-24}}}, "parts_of_the_first_static_energy_kJ_per_mol": {"parting_the_rigid_molecules_in_rev-vdW-DF2": 145.2, "their_relaxing_in_the_gas_in_rev-vdW-DF2": -7.4, "the_D4_term_of_r²SCAN-D4": 89.3, "the_D4_term_of_PBE0-D4": 146.0}, "in_rev-vdW-DF2": {"mean_bonds_Å": {"measured": {"Os–C": 2.187, "Os to Os (bridged, and perhaps no bond)": 2.457}, "relaxed_crystal": {"Os–C": 2.203, "Os to Os (bridged, and perhaps no bond)": 2.465}, "gas": {"Os–C": 2.21, "Os to Os (bridged, and perhaps no bond)": 2.446}}, "crystal": {"density_g_per_cm3": 2.209, "short_contacts_between_molecules_Å": {"C···H": 2.61, "H···H": 2.15, "C···C": 3.45, "Os···C": 4.23}, "lowest_optical_modes_at_Γ_cm-1": "21 25 27 37 39 39 42 42 44 53 68 73", "space_group": "P2/c", "hall_symbol": "-P 2yc", "cell_Å_and_degrees": [10.076, 8.484, 12.196, 90.0, 109.166, 90.0], "fractional_sites": "Os 0.6091 0.2415 0.7252; C 0.6919 0.9641 0.5681; C 0.6408 0.3173 0.4643; C 0.8666 0.9871 0.8367; C 0.7800 0.5555 0.6725; C 0.9197 0.3523 0.9037; C 0.7312 0.1141 0.6349; C 0.7094 0.2728 0.5889; C 0.8101 0.1242 0.7580; C 0.7740 0.3803 0.6829; C 0.8361 0.2893 0.7872; H 0.7837 0.9108 0.5517; H 0.6523 0.8766 0.6164; H 0.6107 0.9812 0.4831; H 0.7204 0.3274 0.4201; H 0.5865 0.4317 0.4542; H 0.5642 0.2278 0.4172; H 0.9696 0.9492 0.8317; H 0.7946 0.8857 0.8129; H 0.8815 0.0165 0.9277; H 0.8799 0.5923 0.6607; H 0.7732 0.6148 0.7508; H 0.6937 0.5994 0.5975; H 0.0331 0.3495 0.9152; H 0.9030 0.2821 0.9740; H 0.8902 0.4747 0.9145; H 0.5772 0.2458 0.8644; H 0.5000 0.4032 0.7500; H 0.5000 0.0820 0.7500"}, "gas": {"Os2(C5Me5)2H4": {"search": "The learned potential OrbMol-v2 relaxed 24 shaken starts, with any groups turned, and no other isomer tried. DFT relaxed the shape that it has in the crystal's start, and the potential's lowest. The second ended lower, by 3.5 kJ/mol. One ring was then turned halfway to its next atom and it was relaxed again, which gained under 0.3 kJ/mol, if anything.", "ligand_atoms_at_bonding_distance": "Os has 5 C and 3 H; Os has 5 C and 4 H", "dipole_D": 1.84, "symmetry_within_0.3_Å": {"symmetry_number": 1, "is_chiral": true}, "lowest_modes_cm-1": "2i 35 40 74 79 115 127 146 147 147 148 149", "structure_Å": "Os 0.286 -0.154 1.178; Os -0.505 0.093 -1.124; C 1.436 -2.973 2.535; C 3.422 -0.490 2.177; C -1.406 -1.842 3.470; C 1.834 2.179 2.954; C -1.170 1.348 3.720; C -0.793 -2.207 -3.587; C -3.138 -0.064 -3.299; C 1.984 -0.695 -3.144; C -1.844 2.783 -2.672; C 1.329 2.422 -2.571; C 1.082 -1.531 2.708; C 1.976 -0.412 2.553; C -0.204 -1.019 3.134; C 1.256 0.803 2.882; C -0.101 0.423 3.233; C -0.632 -0.774 -3.193; C -1.682 0.203 -3.087; C 0.625 -0.088 -2.984; C -1.107 1.486 -2.778; C 0.329 1.319 -2.726; H 1.789 -3.409 3.487; H 0.570 -3.560 2.198; H 2.235 -3.103 1.790; H 4.057 -0.589 3.075; H 3.741 0.413 1.637; H 3.620 -1.355 1.527; H -1.446 -2.758 2.865; H -2.335 -1.283 3.288; H -1.395 -2.141 4.535; H 2.261 2.383 3.954; H 1.070 2.944 2.754; H 2.637 2.314 2.214; H -1.125 1.461 4.818; H -2.171 0.973 3.461; H -1.065 2.347 3.274; H -0.771 -2.319 -4.687; H -1.748 -2.616 -3.227; H 0.012 -2.827 -3.170; H -3.764 0.615 -2.704; H -3.403 -1.094 -3.025; H -3.397 0.081 -4.362; H 2.297 -0.678 -4.203; H 1.995 -1.741 -2.805; H 2.739 -0.150 -2.560; H -1.947 3.261 -3.663; H -1.318 3.486 -2.012; H -2.854 2.636 -2.263; H 0.956 3.205 -1.894; H 1.547 2.892 -3.546; H 2.276 2.051 -2.156; H -2.049 -0.290 -0.749; H -0.749 1.101 0.335; H 1.217 0.271 -0.228; H -0.256 -1.356 -0.106"}, "OsC10H17 (the monomer)": {"search": "The learned potential OrbMol-v2 relaxed 40 shaken starts, with its groups turned and its ligands swung about the metal. DFT relaxed the shape that it has in the crystal's start, and the potential's lowest. They ended within 0.3 kJ/mol. One ring was then turned halfway to its next atom and it was relaxed again, which gained under 0.3 kJ/mol, if anything.", "net_unpaired_electrons": 1, "ligand_atoms_at_bonding_distance": "Os has 5 C and 2 H", "dipole_D_in_r²SCAN": 4.05, "symmetry_within_0.3_Å": {"symmetry_number": 1}, "lowest_modes_cm-1": "47 135 136 142 144 144 149 152 157 166 206 257", "structure_Å": "Os 0.400 0.477 -0.443; C -2.739 0.969 0.430; C -2.044 -1.448 -1.513; C -0.402 1.110 2.690; C 0.567 -2.930 -0.404; C 1.665 -1.224 2.072; C -1.511 0.123 0.517; C -1.198 -1.004 -0.367; C -0.475 0.186 1.518; C -0.047 -1.688 0.154; C 0.467 -0.904 1.242; H -3.022 1.158 -0.615; H -3.594 0.473 0.925; H -2.588 1.944 0.914; H -2.859 -2.107 -1.162; H -1.454 -2.005 -2.255; H -2.504 -0.589 -2.022; H -0.837 0.639 3.590; H -0.950 2.043 2.497; H 0.638 1.379 2.923; H 0.144 -3.823 0.090; H 1.655 -2.948 -0.251; H 0.381 -3.025 -1.483; H 2.133 -0.309 2.461; H 2.421 -1.771 1.491; H 1.382 -1.851 2.937; H 1.474 -0.231 -1.511; H 0.303 2.144 -0.447"}}}, "doubts": ["Some of these results are doubtful; see the notes after them."], "notes_on_the_results": {"doubts": ["Free Os2(C5Me5)2H4 has 1 mode under 15 cm⁻¹ in size. Unless it's only a group's turning, such a mode swings too far in the harmonic model, and each may overstate the pressure two to four times."]}, "run_times": ["r²SCAN single point on a molecule, to choose its spin, in VASP, 3 runs (28 to 56 atoms): 84 to 103 s each on 16 vCPUs (AMD EPYC, Intel Xeon).", "rev-vdW-DF2 relaxation of a crystal and its cell in VASP (112 atoms): 554 s on 16 vCPUs (AMD EPYC).", "rev-vdW-DF2 force constants of a crystal by finite differences in VASP, 4 runs (224 atoms): 2,963 to 3,555 s each on 32 vCPUs (AMD EPYC, Intel Xeon).", "phonons and free energies from the force constants, in Phonopy (112 atoms): 3 s on 4 vCPUs (Intel Xeon).", "single points on a crystal, up to r²SCAN+rVV10, in VASP (112 atoms): 356 s on 16 vCPUs (AMD EPYC).", "single points on a crystal, up to PBE0, in VASP (112 atoms): 2,071 s on 16 vCPUs (AMD EPYC).", "rev-vdW-DF2 single point on a molecule in its crystal's shape, in VASP (56 atoms): 159 s on 16 vCPUs (AMD EPYC).", "a search of a molecule's shapes, with the learned potential OrbMol-v2, 3 runs (28 to 56 atoms): 103 to 246 s each on 8 vCPUs (AMD EPYC, Intel Xeon).", "rev-vdW-DF2 relaxation of a molecule in VASP, 6 runs (28 to 56 atoms): 496 to 3,164 s each on 16 vCPUs (AMD EPYC, Intel Xeon).", "rev-vdW-DF2 force constants of a molecule by finite differences in VASP, 12 runs (28 to 56 atoms): 2,113 to 4,396 s each on 16 vCPUs (AMD EPYC, Intel Xeon).", "single points on a molecule, up to r²SCAN+rVV10, in VASP, 2 runs (28 to 56 atoms): 585 to 1,335 s each on 16 vCPUs (AMD EPYC).", "single points on a molecule, up to PBE0, in VASP, 2 runs (28 to 56 atoms): 705 to 1,394 s each on 16 vCPUs (AMD EPYC, Intel Xeon)."]}